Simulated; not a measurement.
{"formula": "RbSnBrCl2", "space_group": "P2_1/m", "property": "spin–orbit splittings at the band edges", "method": {"name": "r²SCAN with spin–orbit coupling", "program": "dft", "known_error": "In our tests on 11 semiconductors with no atom heavier than tellurium, r²SCAN's split-off energies were typically 5% under the measured ones (in Carrier and Wei, arXiv:cond-mat/0403409), while its gaps are usually too narrow, and its spin splittings have had only one test against measurement (Sakano et al., arXiv:1205.3005)."}, "notes": ["The bands, and so the gap, were made self-consistent with spin–orbit coupling, with no atom moved.", "The crystal has an inversion, which with time reversal keeps every level twofold, so no band's spins are split.", "Coordinates of k are in the reciprocal axes of the conventional cell.", "The remaining notes are on the crystal's structure and ground state.", "The gap of a halide in r²SCAN+rVV10 is typically 25 to 35% too narrow, by our tests."], "values": {"r²SCAN_gap_without_the_coupling_eV": 3.13, "r²SCAN_gap_with_the_coupling_eV": 3.07, "valence_top_at": "near k = (0.5, 0.38, 0)", "conduction_bottom_at": "near k = (0.5, 0.12, −0.5)", "valence_spin_splitting_meV": 0, "valence_spin_splitting_coefficient_α_eV_Å": 0, "conduction_spin_splitting_meV": 0, "conduction_spin_splitting_coefficient_α_eV_Å": 0}, "structure": {"cell": {"a": 5.971, "b": 7.034, "c": 8.019, "beta": 104.9}, "sites": [["Rb", "2e", 0.1791, 0.25, 0.3106], ["Sn", "2e", 0.4022, 0.25, 0.8896], ["Br", "2e", 0.8509, 0.25, 0.8696], ["Cl", "4f", 0.3056, 0.5059, 0.6689]], "relaxed_in": "r²SCAN+rVV10", "starting_structure": "a calculated one, made by putting other elements into a structure from the Materials Project or the Crystallography Open Database and relaxing it with the learned potential PET-OMat"}, "ground_state": {"method": "r²SCAN+rVV10", "program": "dft", "energy_above_hull_meV_per_atom": 12, "magnetic_order": "none"}, "notes_on_the_results": {"notes": ["Without the coupling, neither edge is a threefold level that lies clear of the other bands, so no split-off energy is given."]}, "run_times": {"this_property": ["r²SCAN single point, 2 runs (10 atoms): 7 s (30 k-points) and 13 s (120 k-points) on 4 vCPUs (AMD EPYC).", "r²SCAN single point with band energies (10 atoms, 30 k-points, bands at 77 k-points): 9 s on 16 vCPUs (AMD EPYC).", "r²SCAN single point with band energies, 2 runs (10 atoms, 30 k-points): 13 s (bands at 24 k-points) and 31 s (bands at 30 k-points) on 4 vCPUs.", "r²SCAN+SOC single point with band energies (10 atoms, 30 k-points, with a search for the band edges over many further k-points): 35 s on 16 vCPUs (AMD EPYC).", "Together these used 16 vCPU-minutes."]}}